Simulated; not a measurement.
{"formula": "SrRhGe3", "space_group": "I4mm", "property": "shifts of the vibrations at Γ with pressure", "method": {"name": "harmonic modes at Γ, from force constants by perturbation theory in r²SCAN, in cells with 2% less and more volume, with the shape and atoms relaxed", "program": "The DFT code, with our own scripts for the modes and their slopes", "known_error": "In our only test on a metal, Sb, the slope was nearly twice the measured one, while in 14 insulators without moments, half of 62 measured slopes, all under 10 cm⁻¹ per GPa, were met within 0.4."}, "notes": ["A Grüneisen parameter is −d ln ν/d ln V, and a slope is that times the frequency over the bulk modulus, both at zero pressure and 0 K.", "In our tests, two codes' Grüneisen parameters differed by up to 0.15 for lines above 170 cm⁻¹, and mostly by up to 0.4 for those from 90 to 150, and none under 90 was compared. For a line near 90 cm⁻¹ that pressure softens fast, they were −5.9 and −4.4.", "In our tests on 20 non-magnetic metals in r²SCAN, 1.5 times the k-points along each axis changed the highest line's Grüneisen parameter by 3% or less in 18, and by 10 and 14% in the other two.", "The k-points can move a metal's low modes far: in our tests a denser mesh raised one by half in one metal, and made a large imaginary one real in another."], "caution": "Some of these results are doubtful; see the notes after them.", "structure": {"cell": {"a": 4.454, "c": 10.135}, "sites": [["Sr", "2a", 0, 0, 0], ["Rh", "2a", 0, 0, 0.351], ["Ge", "2a", 0, 0, 0.5904], ["Ge", "4b", 0, 0.5, 0.2468]], "relaxed_in": "r²SCAN", "starting_structure": "a calculated one from the Open Quantum Materials Database"}, "values": {"highest_mode_slope_cm-1_per_GPa": 5.1, "highest_mode_gruneisen_parameter": 1.94, "least_gruneisen_parameter_of_modes_from_50_cm-1": 1.3, "modes": [{"frequency_cm-1": 107, "symmetry": "E", "allowed_in": "Raman and infrared", "gruneisen_parameter": 1.3, "slope_cm-1_per_GPa": 1.5, "kinetic_energy_and_motion": "Ge 45%, Rh 28%, Sr 26%"}, {"frequency_cm-1": 116, "symmetry": "E", "allowed_in": "Raman and infrared", "gruneisen_parameter": 1.7, "slope_cm-1_per_GPa": 2.2, "kinetic_energy_and_motion": "Ge 75%, Sr 18%"}, {"frequency_cm-1": 129, "symmetry": "A1", "allowed_in": "Raman and infrared", "gruneisen_parameter": 1.8, "slope_cm-1_per_GPa": 2.6, "kinetic_energy_and_motion": "Sr 69%, Ge 17%"}, {"frequency_cm-1": 150, "symmetry": "B1", "allowed_in": "Raman", "gruneisen_parameter": 1.5, "slope_cm-1_per_GPa": 2.5, "kinetic_energy_and_motion": "Ge 100%"}, {"frequency_cm-1": 150, "symmetry": "E", "allowed_in": "Raman and infrared", "gruneisen_parameter": 2.0, "slope_cm-1_per_GPa": 3.4, "kinetic_energy_and_motion": "Ge 64%, Sr 34%"}, {"frequency_cm-1": 203, "symmetry": "A1", "allowed_in": "Raman and infrared", "gruneisen_parameter": 1.81, "slope_cm-1_per_GPa": 4.1, "kinetic_energy_and_motion": "Ge 90%"}, {"frequency_cm-1": 227, "symmetry": "A1", "allowed_in": "Raman and infrared", "gruneisen_parameter": 1.88, "slope_cm-1_per_GPa": 4.8, "kinetic_energy_and_motion": "Rh 60%, Ge 39%; stretches Rh–Ge"}, {"frequency_cm-1": 235, "symmetry": "E", "allowed_in": "Raman and infrared", "gruneisen_parameter": 1.94, "slope_cm-1_per_GPa": 5.1, "kinetic_energy_and_motion": "Ge 62%, Rh 38%; stretches Rh–Ge"}], "bulk_modulus_GPa": 89, "percent_change_of_axes_for_1_percent_of_volume": {"a": 0.36, "c": 0.29}}, "ground_state": {"method": "r²SCAN", "program": "dft", "energy_above_hull_meV_per_atom": 0, "magnetic_order": "none"}, "notes_on_the_results": {"notes": ["If it's really a metal, free electrons largely hide the infrared lines.", "A separate calculation of its harmonic spectrum, by frozen waves, found no imaginary mode at its own wavevectors."]}, "run_times": {"this_property": ["r²SCAN relaxation in a fixed cell, 5 runs (5 atoms, 864 k-points): from 15 s (2 steps) to 25 s (3 steps) on 4 vCPUs (AMD EPYC), summing to 91 s.", "r²SCAN DFPT Γ-point phonons with their ground state, 3 runs (5 atoms, 864 k-points): 4.1 to 6.1 min each on 16 vCPUs (AMD EPYC), summing to 16 min.", "Together these used 4.4 vCPU-hours."]}}